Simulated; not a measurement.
{"formula": "BeCdSn2As4", "space_group": "I-4", "property": "point defect", "of": {"defect": "Al on Sn's site", "site": ["Sn", "2d", 0, 0.5, 0.75]}, "method": {"name": "r²SCAN+rVV10 supercell at one k-point, searched from several starting structures in PBEsol, corrected for its size, and set against HSE06's band edges", "program": "VASP 6.6.1, with our DFT code for the band edges and the permittivity, and pydefect 0.10.1 for the correction", "known_error": "Twenty-four acceptors' levels were 0.26 eV from measured ones on average, and mostly too deep; formation energies were 0.5 eV off for Schottky and Frenkel pairs, nearly all in halides, and a like calculation of neutral oxygen vacancies was 0.8 eV off."}, "notes": ["Only the nearest neighbours are listed, so longer bonds may be left out.", "The remaining notes are on the crystal's structure and ground state.", "With spin–orbit coupling a gap in r²SCAN+rVV10 is usually too narrow, so it needn't be nearer the real one than the gap without."], "caution": "Some of these results are doubtful; see the notes after them.", "structure": {"cell": {"a": 5.817, "c": 11.733}, "sites": [["Be", "2a", 0, 0, 0], ["Cd", "2c", 0, 0.5, 0.25], ["Sn", "2b", 0, 0, 0.5], ["Sn", "2d", 0, 0.5, 0.75], ["As", "8g", 0.2238, 0.2248, 0.8854]], "relaxed_in": "r²SCAN+rVV10", "starting_structure": "a calculated one from the Open Quantum Materials Database"}, "values": {"host_band_gap_eV": 0.83, "stable_charges": [0, -1], "transition_levels": [{"charges": "0/-1", "above_valence_band_eV": 0.02, "below_conduction_band_eV": 0.81, "kind": "shallow acceptor"}], "formation_energy_with_fermi_level_at_valence_band_top_eV": {"0": 0.53, "-1": 0.55}, "formation_energy_with_fermi_level_in_mid_gap_eV": 0.14, "growth_for_these_energies": {"favours_the_defect": "most", "chemical_potentials_from_elements_at_0_K_eV": {"Al": -1.09, "Sn": -0.31}, "in_equilibrium_with": ["the phases into which the crystal would decompose, in its place", "solid BeSnAs₂ from the Materials Project", "solid CdSnAs₂ from the Materials Project", "solid AlAs from the Materials Project", "solid BeAs₂ (structure by analogy)", "solid Cd₃As₂ from the Materials Project"]}}, "ground_state": {"method": "r²SCAN+rVV10", "program": "our DFT code", "energy_above_hull_meV_per_atom": 22, "magnetic_order": "none"}, "notes_on_the_results": {"notes": ["Charges from +1 to −1 were calculated, in a supercell of 48 atoms whose images lie 10.9 Å apart. There, at one mean-value k-point, away from Γ, VASP relaxed nine defect structures with PBEsol, and then, with r²SCAN+rVV10, the best at each charge that the defect held. A relaxation stops, often at its first step in the second functional, once it is predicted to gain under 4 meV more in the first or 8 meV in the second, and that gain is counted. One that runs out of steps may have up to 50 meV left. The size correction (after Kumagai and Oba) uses a static permittivity of 13.9 to 14.1 by axis, from our DFT code's perturbation theory with r²SCAN. That functional gives this crystal a direct gap of only 0.51 eV, so the permittivity is a rough one, from a coarse k-mesh that avoids the points of high symmetry. Of two sites it is on the one that is lowest at a charge of −1, by 0.03 eV in PBEsol. Its other charges were started only there, and on another site its levels may differ.", "Aligned by the mean electrostatic potential, HSE06's valence-band top lies 0.17 eV below r²SCAN+rVV10's, and its conduction-band bottom 0.19 eV above r²SCAN+rVV10's, whose gap is 0.48 eV with the supercell's settings. These values leave out spin–orbit coupling, which narrows the ground state's gap by 0.10 eV. Unless it is said below, a deep level stays put while those edges move, so its depth changes by that edge's shift.", "The level (0/−1) is shallow: no deeper state of its hole was found by a search that began in PBEsol, and a hydrogen-like model with a calculated band mass of 0.32 free-electron masses binds it by roughly 0.022 eV.", "At a charge of −1, it has 4 As at 2.45 Å, where Sn had 4 As at 2.60 Å.", "These energies put the crystal 22 meV per atom above its competing phases of other formulas, which is within the functional's error, so it is taken as level with them, which narrows the chemical potentials' range or fixes them.", "With the Fermi level less than 0.28 eV below the conduction-band bottom its energy is below zero, so it would form until it had pushed the Fermi level back.", "The remaining notes are on the crystal's structure and ground state.", "In r²SCAN+rVV10, a gap as narrow as this crystal's is often half the real one, or less."]}, "run_times": {"this_property": ["Our DFT code, r²SCAN single point, 2 runs (8 atoms): 9 s (4×4×4 k-mesh) and 15 s (200 k-points) on 4 vCPUs (AMD EPYC).", "Our DFT code, r²SCAN single point with band energies, 2 runs (8 atoms, 128 k-points): 10 s (bands at 3 k-points) and 24 s (bands at 97 k-points) on 4 vCPUs (AMD EPYC).", "Our DFT code, HSE06 single point with band energies (8 atoms, 75 k-points, bands at 1 k-point): 44 s on 16 vCPUs (AMD EPYC).", "Our DFT code, r²SCAN single point with band energies (8 atoms, 5×5×5 k-mesh, bands at 4 k-points): 15 s on 4 vCPUs (AMD EPYC).", "Our DFT code, r²SCAN DFPT permittivity and Born charges with their ground state (8 atoms, 4×4×4 k-mesh): 3.2 min on 16 vCPUs (AMD EPYC).", "Our DFT code, r²SCAN DFPT Γ-point phonons with their ground state (8 atoms, 4×4×4 k-mesh): 11 min on 16 vCPUs (AMD EPYC).", "pydefect, finite-size charge corrections, 8 runs: 2 to 3 s each on 4 vCPUs, summing to 17 s.", "Its runs, timed or not, include those on the perfect crystal, and any on an element, but not those behind its hull of competing phases."]}}